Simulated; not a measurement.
{"formula": "In2Nb6VCl18", "space_group": "R-3", "property": "barrier to an ion's migration", "of": {"ion": "Cl", "charge": -1, "mechanism": "vacancy", "path": "the easiest"}, "method": {"name": "r²SCAN+U (U = 1 eV on V) in a supercell, on paths from nudged elastic bands in the learned potential PET-OMat", "program": "The DFT code, with UPET 0.3.1 and ASE 3.30 for the paths", "known_error": "For halide vacancies in seven simple salts in our tests, plain r²SCAN missed measured barriers by about 0.15 eV on average, and made the fluorides' too low; none of those tests was on a magnet."}, "notes": ["The remaining notes are on the crystal's structure and ground state.", "In our tests on five chlorides and bromides, the gap in r²SCAN with a U was up to 1.5 eV too narrow.", "r²SCAN+U can choose the wrong magnetic order, or give one to a crystal that really has none."], "caution": "The crystal's structure or ground state is in some doubt; see the notes after the results.", "structure": {"cell": {"a": 9.193, "c": 25.333}, "sites": [["In", "6c", 0, 0, 0.2787], ["Nb", "18f", 0.0438, 0.2017, 0.5471], ["V", "3a", 0, 0, 0], ["Cl", "18f", 0.0298, 0.2414, 0.942], ["Cl", "18f", 0.0484, 0.2438, 0.1675], ["Cl", "18f", 0.0507, 0.2364, 0.3889]], "relaxed_in": "r²SCAN+U (U = 1 eV on V)", "starting_structure": "a calculated one from the Materials Cloud three-dimensional crystals database, as copied in the data set Massive Atomic Diversity"}, "values": {"barrier_eV": null}, "ground_state": {"method": "r²SCAN+U", "program": "dft", "energy_above_hull_meV_per_atom": 9, "magnetic_order": "ferromagnetic", "kind_of_order_is_decided_in_this_method": false}, "notes_on_the_results": {"notes": ["No barrier is given, since with the charge of Cl as a simple ion, the vacancy's supercell has no gap left, so either that isn't its charge or the supercell is too small.", "The search ran in the learned potential PET-OMat, in a supercell of 108 atoms that repeats every 13.6 Å, with the crystal's lattice held. The vacancy is made by removing Cl⁻, against a uniform background charge.", "As the potential relaxes it, without DFT, the vacancy is lowest at Cl1. It is 0.88 eV higher at Cl3 and 0.89 eV higher at Cl2. In r²SCAN+U, with the potential's correction for the cell's size, Cl1 is the lowest, and Cl3 is 1.12 eV higher.", "Energies are counted from the vacancy's lowest form, and the potential's values, with the same correction for the cell's size, are in brackets. Those values and all of the potential's other figures below come from structures that the potential relaxed and DFT didn't. The vacancy's hops calculated in r²SCAN+U are one from Cl1 to Cl3, of 3.34 Å along ⟨1 −2 0⟩, with its saddle at 1.37 eV (1.27); one from Cl1 to Cl3, of 3.29 Å along ⟨1 −2 0⟩, at 1.40 eV (1.24).", "The potential's own energies, on structures that it relaxed and DFT didn't, give 1.27 eV. Taken as they stand, DFT's give a path in the ab plane at 1.40 eV, which includes 0.00 eV for the cell's size, from structures that the potential relaxed and DFT didn't. That figure fails a check, so it may be far off, and doesn't count as a value. The path also needs 1 other kind of hop, with a lower saddle, which only the potential calculated.", "In the supercell the potential has 1.24 eV for the saddle that limits its own easiest path, and on the same structures, with no atom moved, a second potential, MACE-MPA-0, has 1.03 eV.", "The remaining notes are on the crystal's structure and ground state.", "The magnetic order is undecided, since the lowest states are too close to rank with confidence. The spins lie 9.2 Å or more apart and hardly couple, so they would be paramagnetic at all but the lowest temperatures."]}, "run_times": {"this_property": ["The learned potential PET-OMat, relaxations and nudged elastic bands for a vacancy's hops, then single points of the smaller cell in MACE-MPA-0 (107 atoms, at least 9 paths, minima and saddles relaxed again with 215 atoms): 4.7 min on 16 vCPUs (AMD EPYC).", "The learned potential PET-OMat, finite-difference Hessian to precondition DFT's steps, 4 runs (107 atoms): 96 s to 1.7 min each on 4 vCPUs (AMD EPYC), summing to 6.6 min.", "r²SCAN+U single point, 11 runs (107 atoms, 4 k-points, spin-polarised, charged cell): 1.9 to 3.6 min each on 16 vCPUs (Intel Xeon), summing to 29 min.", "Together these used 9.5 vCPU-hours."]}}